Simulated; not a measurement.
{"step": "HCN* → CH* + N*", "covered_by": "F*, 8 in the cell, or 7.9 a nm²", "face": "Ru(0001)", "about": "Part of a network of reactions for the thermal atomic layer deposition of Ru on itself. The slab was cut from the crystal at rev-vdW-DF2's lattice (a = 2.711, c = 4.276 Å), and is 6.4 Å thick, with its lowest 50% of atoms held. In rev-vdW-DF2's tests of this slab with Cl, CO and an adatom, a finer k-mesh than the energies' moved an energy of adsorption by up to 0.01 eV (0.5%), a wider cell (where the site was the same) by 0.01 eV (0.6%), and more held layers by 0.07 eV (3.3%), where the percentages are of those energies' mean size.", "method": "Plane-wave PAW DFT in our DFT code. rev-vdW-DF2 made the structures and vibrations, from starts that learned potentials proposed, and r²SCAN+rVV10, optB88-vdW and RPBE are single points on those structures. optB88-vdW is close kin to rev-vdW-DF2, so their agreement shows little. RPBE has no dispersion, so it binds large fragments too weakly, to the slab and to each other. A star marks what is adsorbed. Energies are electronic, with no zero-point energy unless they say so. PET-MAD ran with D3 dispersion. The slab is Ru64, with its lowest 32 atoms held, in a cell of 1.02 nm² by 22.5 Å, with a dipole correction. Its k-mesh is 2×2 shifted for structures and 3×3 shifted for energies, which are extrapolated from a Gaussian smearing of 0.2 eV. Each energy had a search for lower electronic states. rev-vdW-DF2's also tested for a magnet, and the other methods have spin only where it found one. In a bond or a structure the slab's atoms are marked (s) and the layer's (l), and z is from the slab's highest atom under the layer alone. Atoms count as bonded within 1.22 times the sum of their covalent radii plus 0.1 Å, and hollows of different stacking aren't told apart. Wavenumbers are with the slab held still, so by the reduced mass the stretch of a bond to one of its atoms is too low, by up to about half where that atom is much the lighter. The layer is held still too, so the stretch of a heavy atom's bond to one of its light atoms can be several times too low. The layer's copies are spectators, and whatever the equation names is added to them. Every structure has that same count, which stay whole on the slab but are arranged anew, and its energy is taken against the layer alone, as its own search arranged it, which needn't be the lowest way. What is added can squeeze the spectators into the rest of a small cell, which can cost more than on a wide face at this coverage. Only a metal atom that is added, bare or in a complex, may bond to spectators, and not if one of its ligands is their like. Any other bond to one counts as another species, and so as another step. Whether such a layer would form, or last at a process's temperature, isn't tested here. Each reactant and product is at its lowest found, in a cell of its own with the whole layer.", "the_layer_alone_in_rev-vdW-DF2": {"copies_by_their_bonds": {"F to 1 Ru": 4, "F to 3 Ru": 4}}, "search": "The learned potential PET-MAD began 18 scans and 40 guesses with the bonds half made, tried tops in 64 further arrangements of the spectators, and refined the lowest. DFT tried 3 of its lowest paths, and a lower one may exist. Moves between sites, of the spectators too, are taken to be faster than the step.", "known_errors": ["Against 15 barriers of small molecules on Ru, Rh, Ir and NiAl, derived from measurements (three are those of functionals that match molecular beams, one of them RPBE), the mean absolute error was 0.41 eV (46% of the mean size) in rev-vdW-DF2, 0.50 (55%) in r²SCAN+rVV10, 0.35 (39%) in optB88-vdW and 0.16 (18%) in RPBE. On average rev-vdW-DF2 put the 7 from the gas 0.56 eV (77%) too low, the 5 splittings on the surface 0.29 eV (31%) too low and the 3 recombinations 0.28 eV (22%) too high. In rev-vdW-DF2, 29 differences between them of over 0.2 eV (0.87 on average) were 58% off, and 86% had the right sign. So rev-vdW-DF2 missed our pass mark (0.2 eV and 25%, with differences under 50% off and 85% right in sign). RPBE met it. Trends between faces are barely tested. No measured case had a halogen, a precursor or a large ligand, or was on Mo or a silicide.", "That check is of clean faces. Among spectators only two values were checked, water's binding among O on Ru and CO's barrier to burning among O on Rh (with 0.44 of a layer, against the measured 0.5), and the mean absolute error was 0.18 eV (20% of the mean size) in rev-vdW-DF2, 0.33 (37%) in r²SCAN+rVV10, 0.18 (21%) in optB88-vdW and 0.27 (30%) in RPBE. These are too few for a pass.", "A lower arrangement may exist. A fragment that is no step's reactant has seldom had such a start.", "Of 161 random states and tops on covered faces, a search twice as long from another seed found one lower by over 0.1 eV for 29 (18%), by 1.12 eV at most, and only a higher one for 25. It found one for 1 of the 2 that had none.", "In 14 random cases with no spin in the narrower cells, VASP's r²SCAN+rVV10 gave the saddles' heights over their two ends within 0.008 eV of this program's on average (1.0% of their mean size), and 0.04 eV at worst."], "outcome": "The top is a saddle that was converged on DFT's forces, with a negative curvature along its mode. DFT relaxations from its two sides gave the structures before and after it. Those could stop at 0.05 eV/Å, so either may be a shelf and no true minimum.", "top_above_the_reactants_eV": {"covered": {"rev-vdW-DF2": 0.87, "r²SCAN+rVV10": 0.87, "optB88-vdW": 0.89, "RPBE": 0.91, "range": "0.04 eV, 5% of their mean size (0.02 eV without RPBE)"}, "clean": {"rev-vdW-DF2": 0.64, "r²SCAN+rVV10": 0.68, "optB88-vdW": 0.64, "RPBE": 0.64}}, "top_above_the_free_molecule_eV": {"covered": {"rev-vdW-DF2": -0.38, "r²SCAN+rVV10": -0.62, "optB88-vdW": -0.25, "RPBE": 0.64, "range": "1.26 eV, 267% of their mean size (0.37 eV without RPBE)", "signs": "differ, but only by RPBE's"}, "clean": {"rev-vdW-DF2": -1.41, "r²SCAN+rVV10": -1.62, "optB88-vdW": -1.23, "RPBE": -0.57}}, "top_above_the_products_eV": {"covered": {"rev-vdW-DF2": 2.16, "r²SCAN+rVV10": 2.27, "optB88-vdW": 2.13, "RPBE": 2.18, "range": "0.14 eV, 6% of their mean size (0.14 eV without RPBE)"}, "clean": {"rev-vdW-DF2": 1.74, "r²SCAN+rVV10": 1.9, "optB88-vdW": 1.76, "RPBE": 1.7}}, "reaction_energy_eV": {"covered": {"rev-vdW-DF2": -1.29, "r²SCAN+rVV10": -1.4, "optB88-vdW": -1.24, "RPBE": -1.27, "range": "0.16 eV, 12% of their mean size (0.16 eV without RPBE)", "signs": "agree"}, "clean": {"rev-vdW-DF2": -1.1, "r²SCAN+rVV10": -1.22, "optB88-vdW": -1.12, "RPBE": -1.07}}, "rise_of_the_top_from_the_clean_face_eV": {"rev-vdW-DF2": 1.03, "r²SCAN+rVV10": 1.0, "optB88-vdW": 0.98, "RPBE": 1.22, "range": "0.24 eV, 23% of their mean size (0.05 eV without RPBE)", "signs": "agree"}, "rates": {"about": "By transition-state theory, at kT/h over the highest in free energy of the top and the two sides, with no tunnelling, diffusion or count of equivalent paths. Where two fragments meet, a constant is per site, and is to be multiplied by both coverages. The adsorbate's atoms vibrate harmonically on a rigid slab, with imaginary modes and those under 50 cm⁻¹ raised to that, which understates the entropy of what is loosely bound. They leave out the layer's own vibrations and the entropy of its arrangements.", "°C": [200, 300, 400], "forward": {"rev-vdW-DF2_zero_point_change_to_the_top_eV": -0.04, "rev-vdW-DF2_prefactor_over_the_top_at_300_°C_per_s": "2.7e+12", "log10_rate_constant_per_s": {"rev-vdW-DF2": [3.6, 5.1, 6.2], "r²SCAN+rVV10": [3.6, 5.1, 6.2], "optB88-vdW": [3.3, 4.9, 6.1], "RPBE": [3.2, 4.8, 6.0], "range": [0.4, 0.3, 0.2], "range_without_RPBE": [0.3, 0.2, 0.1]}}, "backward": {"rev-vdW-DF2_zero_point_change_to_the_top_eV": -0.04, "rev-vdW-DF2_prefactor_over_the_top_at_300_°C_per_s": "1.3e+13", "log10_rate_constant_per_s": {"rev-vdW-DF2": [-9.5, -5.5, -2.7], "r²SCAN+rVV10": [-10.7, -6.5, -3.5], "optB88-vdW": [-9.3, -5.3, -2.5], "RPBE": [-9.8, -5.7, -2.9], "range": [1.4, 1.2, 1.0], "range_without_RPBE": [1.4, 1.2, 1.0]}}, "from_the_gas": {"about": "Of an ideal gas that is trapped at every collision, and then either leaves or takes this step, on 15 sites a nm². It assumes a free way to where the path begins, which may be a ready hole in the layer, so the real chance may be orders of magnitude lower.", "collisions_per_site_and_s_at_10_Pa": [16000.0, 14000.0, 13000.0], "log10_chance_per_collision_if_the_way_in_is_free": {"rev-vdW-DF2": [-0.3, -0.8, -1.2], "r²SCAN+rVV10": [0.0, 0.0, -0.1], "optB88-vdW": [-1.5, -1.9, -2.1], "RPBE": [-10.9, -9.7, -8.8], "range": [10.9, 9.7, 8.7], "range_without_RPBE": [1.5, 1.9, 2.0]}}}, "in_rev-vdW-DF2": {"apart": {"HCN*": "C to 2 Ru; N to 3 Ru", "CH*": "C to 3 Ru", "N*": "N to 3 Ru"}, "along_the_path": {"before": {"eV_against_the_top_on_the_structures_mesh": -0.87, "parting_C1–N3_Å": 1.29, "bonded": "C to 2 Ru; N to 3 Ru"}, "top": {"eV_against_the_top_on_the_structures_mesh": 0.0, "parting_C1–N3_Å": 1.87, "bonded": "C to 3 Ru; N to 3 Ru"}, "after": {"eV_against_the_top_on_the_structures_mesh": -0.11, "parting_C1–N3_Å": 2.21, "bonded": "C to 3 Ru; N to 3 Ru"}}, "at_the_top": {"bonds_to_the_slab_Å": {"C1–Ru(s)": [2.0, 2.06, 2.06], "N3–Ru(s)": [1.86, 2.05, 2.06]}, "own_bonds_Å": {"C1–H2": 1.1, "C1–N3": 1.87}, "bader_charge_e": -0.9, "bader_charges_e": {"C1": -0.33, "H2": 0.16, "N3": -0.73}, "work_function_eV": {"the_layer_alone": 7.07, "with_it": 6.79}, "wavenumbers_cm-1": "315i 336 365 395 520 579 748 915 3022", "to_the_nearest_spectators_Å": ["N3–F(l) 2.93", "N3–F(l) 2.98", "C1–F(l) 3.02"], "structure_Å": "C1 0.00 0.00 1.31; H2 0.01 0.15 2.40; N3 0.01 -1.87 1.24; Ru(s) -1.44 -0.90 0.14; Ru(s) 0.00 1.54 0.04; Ru(s) 1.46 -0.90 0.16; Ru(s) -0.03 -3.29 0.05; F(l) -2.89 -1.72 1.66; F(l) 2.90 -1.33 1.72; F(l) 0.08 3.01 1.64"}}, "doubts": ["The barrier to getting through the layer from the gas has no estimate here, and may be what limits this step.", "Some of these results are doubtful; see the notes after them."], "notes_on_the_results": {"doubts": ["In rev-vdW-DF2 the minimum just after the top is shallow, and lies about 2.04 eV above the products' own states. The way on from there wasn't followed, so the barrier may be too low."]}, "run_times": ["a search for a fragment's layers with the learned potential PET-MAD (88 atoms): 1,569 s on 16 vCPUs (AMD EPYC).", "anneals by molecular dynamics, and relaxations with a learned potential, and not DFT (72 atoms): 135 s on one shared H100.", "relaxations with a learned potential, and not DFT (72 atoms): 1 s on one shared H100.", "rev-vdW-DF2 relaxation of a slab in our DFT code, 5 runs (72 atoms): 37 to 126 s each on 16 vCPUs (AMD EPYC, Intel Xeon).", "rev-vdW-DF2 single point on a slab in our DFT code, with a search for lower electronic states, 3 runs (72 to 75 atoms): 18 to 319 s each on 16 vCPUs (AMD EPYC).", "a search for a fragment's poses with the learned potential PET-MAD (67 atoms): 75 s on 16 vCPUs (AMD EPYC).", "a search for a step's saddles with the learned potential PET-MAD, 2 runs (67 to 75 atoms): 392 to 778 s each on 16 vCPUs (AMD EPYC).", "a search for a fragment's poses among spectators with the learned potential PET-MAD (75 atoms): 212 s on 16 vCPUs (AMD EPYC).", "rev-vdW-DF2 search for a saddle and its ends in our DFT code, with the learned potential PET-MAD choosing the steps (75 atoms): 1,469 s on 16 vCPUs (Intel Xeon).", "r²SCAN+rVV10 single point on a slab in our DFT code, with a search for lower electronic states, 2 runs (72 to 75 atoms): 95 to 378 s each on 16 vCPUs (AMD EPYC, Intel Xeon).", "optB88-vdW single point on a slab in our DFT code, with a search for lower electronic states, 2 runs (72 to 75 atoms): 36 to 50 s each on 16 vCPUs (AMD EPYC).", "RPBE single point on a slab in our DFT code, with a search for lower electronic states, 2 runs (72 to 75 atoms): 47 to 156 s each on 16 vCPUs (AMD EPYC, Intel Xeon).", "rev-vdW-DF2 force constants of an adsorbate by finite differences in our DFT code (75 atoms): 455 s on 16 vCPUs (Intel Xeon)."]}